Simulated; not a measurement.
{"formula": "C3H8CaNO7P", "space_group": "P2_1", "property": "Seebeck coefficient against doping and temperature", "of": {"carriers": "electrons"}, "method": {"name": "Boltzmann equation at a constant relaxation time, on r²SCAN's bands with spin–orbit coupling and without rVV10", "program": "The DFT code and BoltzTraP2 26.3.1", "known_error": "In our only tests with gaps over 1 eV in r²SCAN, on three oxides and TiCoSb, whose gaps reach 2.2 eV, it fell short of all 14 measured coefficients, typically by a third. Our checks add no k-points between the lines that a note describes, so a value can occasionally be off by several times what they show, above all where many bands cross near an edge, as in a supercell."}, "notes": ["Each mass is that of one parabolic band with as many electrons and the same conductivity or Seebeck coefficient.", "The values without an axis are for grains of all orientations side by side. In so low a symmetry the axes are the conductivity's principal ones, which are found anew at each doping and temperature.", "While one sign of carrier conducts, the coefficient depends on how the relaxation time changes with energy, and not on its length. The second set of values has scattering in proportion to the density of states, which in doped crystals missed measurements by more, nearly always falling short, and sometimes had the wrong sign.", "The highest power factor is sought among the dopings of 10¹⁷ to 10²¹ per cm³ that give the coefficient the carriers' own sign, and leave the Fermi level within 0.5 eV of the gap.", "Doping only moves the Fermi level in the static crystal's bands, which is crude at 10²¹ per cm³. Phonon drag and polarons are left out, and whether the crystal can be so doped or so heated isn't calculated.", "The remaining notes are on the crystal's structure and ground state.", "The gap in r²SCAN+rVV10 is typically 20 to 30% too narrow, by our tests."], "values": {"net_doping_per_cm3": [1e+18, 1e+19, 1e+20, 1e+21], "seebeck_coefficient_microvolt_per_K": {"300 K": [-645, -447, -253, -85], "600 K": [-722, -524, -326, -132], "900 K": [-752, -554, -355, -154]}, "seebeck_coefficient_with_scattering_by_density_of_states_microvolt_per_K": {"300 K": [-586, -388, -195, -24], "600 K": [-670, -472, -274, -80], "900 K": [-712, -514, -315, -114]}, "seebeck_coefficient_by_axis_microvolt_per_K": {"best conducting": {"300 K": [-650, -452, -258, -93], "600 K": [-728, -530, -332, -139], "900 K": [-757, -559, -360, -159]}, "second": {"300 K": [null, null, null, null], "600 K": [null, null, null, null], "900 K": [null, null, null, null]}, "third": {"300 K": [-647, -449, -255, -86], "600 K": [-721, -523, -325, -129], "900 K": [-750, -551, -352, -150]}}, "conductivity_over_relaxation_time_1e18_per_ohm_m_s": {"300 K": [0.0068, 0.067, 0.65, 4.7], "600 K": [0.0038, 0.038, 0.37, 2.9], "900 K": [0.0023, 0.023, 0.23, 1.9]}, "conductivity_over_relaxation_time_by_axis_1e18_per_ohm_m_s": {"best conducting": {"300 K": [0.0087, 0.087, 0.84, 6.4], "600 K": [0.0051, 0.051, 0.5, 4.0], "900 K": [0.0032, 0.032, 0.32, 2.7]}, "second": {"300 K": [null, null, null, null], "600 K": [null, null, null, null], "900 K": [null, null, null, null]}, "third": {"300 K": [0.0045, 0.045, 0.44, 3.2], "600 K": [0.0025, 0.025, 0.25, 1.9], "900 K": [0.0016, 0.016, 0.15, 1.3]}}, "fermi_level_above_the_conduction_band_bottom_eV": {"300 K": [-0.13, -0.07, -0.01, 0.08], "600 K": [-0.34, -0.22, -0.1, 0.04], "900 K": [-0.56, -0.39, -0.21, -0.01]}, "conductivity_mass_in_electron_masses": {"300 K": [4.2, 4.2, 4.3, 6.0], "600 K": [7.5, 7.5, 7.7, 9.9], "900 K": [12, 12, 12, 15]}, "seebeck_mass_in_electron_masses": {"300 K": [3.2, 3.2, 3.2, 3.0], "600 K": [2.9, 2.9, 2.9, 2.6], "900 K": [2.5, 2.5, 2.4, 2.1]}, "highest_power_factor_over_relaxation_time_1e10_W_per_m_K2_s": {"300 K": 5.0, "600 K": 5.9, "900 K": 4.9}, "doping_at_that_power_factor_per_cm3": {"300 K": 3e+20, "600 K": 5e+20, "900 K": 6e+20}, "seebeck_coefficient_at_that_power_factor_microvolt_per_K": {"300 K": -169, "600 K": -193, "900 K": -199}, "gap_of_these_bands_eV": 5.41}, "structure": {"cell": {"a": 5.49, "b": 12.517, "c": 5.684, "beta": 104.91}, "sites": [["Ca", "2a", 0.0508, -0.0031, 0.0412], ["C", "2a", 0.1359, 0.2407, 0.8341], ["C", "2a", 0.2191, 0.207, 0.6104], ["C", "2a", 0.4935, 0.7141, 0.3301], ["P", "2a", 0.367, 0.5508, 0.5766], ["O", "2a", 0.0513, 0.3326, 0.8406], ["O", "2a", 0.1659, 0.1728, 0.0028], ["O", "2a", 0.1805, 0.5026, 0.3567], ["O", "2a", 0.2754, 0.5518, 0.8062], ["O", "2a", 0.3617, 0.9298, 0.8511], ["O", "2a", 0.3738, 0.0002, 0.3904], ["O", "2a", 0.3921, 0.6784, 0.5245], ["N", "2a", 0.0943, 0.2749, 0.3998], ["H", "2a", 0.0973, 0.7713, 0.6231], ["H", "2a", 0.1309, 0.2431, 0.2411], ["H", "2a", 0.1591, 0.125, 0.5643], ["H", "2a", 0.1466, 0.3548, 0.4194], ["H", "2a", 0.3622, 0.9512, 0.6845], ["H", "2a", 0.434, 0.7972, 0.2963], ["H", "2a", 0.417, 0.6678, 0.1638], ["H", "2a", 0.5106, 0.9636, 0.9568]], "relaxed_in": "r²SCAN+rVV10", "starting_structure": "a measured one from the Crystallography Open Database"}, "ground_state": {"method": "r²SCAN+rVV10", "program": "dft", "energy_above_hull_meV_per_atom": 98, "magnetic_order": "none"}, "notes_on_the_results": {"notes": ["The bands have a gap of 5.41 eV, against a gap of 5.41 eV without spin–orbit coupling.", "The sums count the calculated bands' states within 1.2 eV of the band edges, with BoltzTraP2's limit on the Fermi function's argument (fd._FD_XMAX) set to 60. For the second set, our script finds the mean squared velocity at each energy in bins of 0.005 meV, on up to eight randomly shifted k-meshes.", "BoltzTraP2 interpolated the bands from 261 k-points that symmetry leaves distinct, and misses further points near the edges by about 1 meV. The crystal's lattice planes lie up to 12.5 Å apart, so each k-point near a band edge was put on a line of 16 across the zone, at right angles to those planes. As a check, the sums were repeated with lines of half as many, and with a Fourier series that is smoother from one line to the next, each time with other random shifts. That changes the given tables of Seebeck coefficients and conductivities by 5% or less, with a coefficient's size taken as at least 86 μV/K and at most 500. Any that it changes by over 5%, or doesn't give, is null, as is an axis's coefficient wherever its conductivity is. So is any mass or power factor that rests on one, or itself changes by over 10%, or whose best doping isn't settled."]}, "run_times": {"this_property": ["r²SCAN single point (42 atoms, 24 k-points): 29 s on 4 vCPUs (AMD EPYC).", "r²SCAN single point (42 atoms, 96 k-points): 25 s on 16 vCPUs (AMD EPYC).", "r²SCAN single point with band energies, 3 runs (42 atoms, 24 k-points): from 12 s (bands at 10 k-points) to 37 s (bands at 87 k-points) on 16 vCPUs (AMD EPYC), summing to 69 s.", "r²SCAN+SOC single point with band energies, 2 runs (42 atoms, 24 k-points): 1.9 min (bands at 49 k-points) and 1.9 min (bands at 38 k-points) on 16 vCPUs (Intel Xeon).", "r²SCAN+SOC single point with band energies (42 atoms, 24 k-points, bands at 220 k-points): 29 min on 16 vCPUs (Intel Xeon).", "BoltzTraP2, band interpolation and Boltzmann transport, 3 runs (42 atoms, 32 bands): from 50 s (145 irreducible k-points) to 71 s (261 irreducible k-points) on 4 vCPUs (AMD EPYC), summing to 3.1 min.", "Together these used 9.3 vCPU-hours."]}}